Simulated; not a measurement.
{"formula": "SrCaGe3", "space_group": "Cmcm", "property": "band gap", "method": {"name": "HSE06, without phonons or spin–orbit coupling", "program": "dft", "known_error": "In our tests HSE06 closed several narrow gaps, of up to 0.3 eV, and an optical one of 0.75 eV. A zero can also be false where the real crystal has a lower symmetry."}, "values": {"band_gap_eV": 0.0}, "structure": {"cell": {"a": 4.564, "b": 27.65, "c": 4.047}, "sites": [["Sr", "4c", 0, 0.0767, 0.25], ["Ca", "4c", 0, 0.7959, 0.25], ["Ge", "4c", 0, 0.3724, 0.25], ["Ge", "4c", 0, 0.4736, 0.25], ["Ge", "4c", 0, 0.6842, 0.25]], "relaxed_in": "r²SCAN", "starting_structure": "a calculated one from the Alexandria database"}, "ground_state": {"method": "r²SCAN", "program": "dft", "energy_above_hull_meV_per_atom": 46, "band_gap_eV": 0.0, "magnetic_order": "none"}, "run_times": {"this_property": ["HSE06 single point with band energies (10 atoms, 72 k-points, bands at 8 k-points): 25 s on 16 vCPUs (AMD EPYC)."]}}